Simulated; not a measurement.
{"formula": "FeCo5Zn2B2", "space_group": "P4/mbm", "property": "Bader charges", "method": {"name": "r²SCAN, with Bader's analysis of the density", "program": "our DFT code", "known_error": "In our tests on over 100 crystals, our DFT code's and VASP's mean charges of an element differed by 0.01 e in the median, and by about 0.3 e at most, in perchlorates, where our DFT code's match a calculation with all the electrons."}, "notes": ["Sites are numbered by element in the order of the structure's list, and are given only where an element's atoms differ by 0.05 e or more.", "A Bader charge is not an oxidation state: in a salt it's usually smaller, and in an alloy it also counts how the atoms share the space.", "Our own script averages the atoms' charges, and gives any maximum of the density on a bond between two like atoms of a non-metal or metalloid to those atoms.", "Electrons between the atoms, as in an electride, count as an atom's unless the density has a maximum there.", "The remaining notes are on the crystal's structure and ground state.", "r²SCAN puts the magnetic metals Cr, Fe and Co too low in energy beside many of their compounds, so one that has been made can seem unstable, most of all where that element is among its competing phases.", "r²SCAN can give a metal moments that are too large, or that the real one lacks, and can choose the wrong order."], "caution": "The crystal's structure or ground state is in some doubt; see the notes after the results.", "structure": {"cell": {"a": 8.595, "c": 2.76}, "sites": [["Fe", "2a", 0, 0, 0], ["Co", "2c", 0, 0.5, 0.5], ["Co", "8j", 0.0692, 0.216, 0.5], ["Zn", "4g", 0.1771, 0.6771, 0], ["B", "4g", 0.3773, 0.8773, 0]], "relaxed_in": "r²SCAN", "starting_structure": "a calculated one from the Alexandria database"}, "values": {"mean_charges_e": {"Fe": 0.24, "Co": -0.09, "Zn": 0.49, "B": -0.38}, "charges_of_unlike_sites_e": {"Co1": -0.05, "Co2": -0.1}, "mean_basin_volumes_Å3": {"Fe": 10.9, "Co": 11.0, "Zn": 10.7, "B": 7.5}}, "ground_state": {"method": "r²SCAN", "program": "our DFT code", "energy_above_hull_meV_per_atom": 141, "magnetic_order": "antiferromagnetic"}, "notes_on_the_results": {"notes": ["The remaining notes are on the crystal's structure and ground state.", "In its magnetic order, a distortion strains the crystal by up to 0.8% and shifts atoms by up to 0.10 Å, which is averaged out in the structure that is given."]}, "run_times": {"this_property": ["Our DFT code, r²SCAN single point with Bader charges (20 atoms, 450 k-points, spin-polarised): 4.1 min on 16 vCPUs (Intel Xeon)."]}}